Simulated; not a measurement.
{"formula": "Mg2V2O7", "space_group": "C2/c", "property": "surface energy and band edges", "of": {"face": "(0 0 1)", "termination": "Mg, with O at 0.78 Å beneath it as cut"}, "method": {"name": "r²SCAN on a slab, with HSE06 for the band edges that are marked so", "program": "dft", "known_error": "In our tests on ten faces, ionisation energies were on average 0.4 eV off in HSE06 and 0.8 in r²SCAN, and up to 1.1 and 1.7 too low (MgO), and seven faces' affinities 0.3 and 0.4 eV off on average, and up to 0.9 and 1.2; the surface energy is untested."}, "notes": ["The band edges are the crystal's own, and leave out the face's states in the gap.", "The cut breaks 12.8 Mg–O (2.01 to 2.06 Å) bonds per nm², for the two new faces together.", "The slab is bare and stoichiometric. A learned potential (PET-OMat) chose its cut and starting positions, from which r²SCAN relaxed it, with its middle held. A reconstruction may have been missed.", "The remaining notes are on the crystal's structure and ground state.", "In our tests on thirteen oxides of pentavalent V, the gap in r²SCAN was from 13% narrower than the measured one to 30% wider, and more often wider."], "caution": "Some of these results are doubtful; see the notes after them.", "values": {"surface_energy_J_per_m2": 0.93, "ionisation_energy_eV": 7.86, "electron_affinity_eV": 4.35, "ionisation_energy_hse06_eV": 8.65, "electron_affinity_hse06_eV": 3.92, "gap_at_face_eV": 3.41, "filled_surface_states_above_valence_top_eV": 0.1, "tensile_surface_stress_averaged_over_directions_N_per_m": -2.1, "outer_atoms_move_out_from_slab_middle_A": {"Mg": -1.08}}, "structure": {"cell": {"a": 7.51, "b": 8.291, "c": 10.124, "beta": 111.64}, "sites": [["Mg", "8f", 0.1764, 0.0742, 0.4792], ["V", "8f", 0.2413, 0.2609, 0.7926], ["O", "4e", 0, 0.6781, 0.25], ["O", "8f", 0.1112, 0.094, 0.1042], ["O", "8f", 0.2203, 0.2638, 0.3628], ["O", "8f", 0.2221, 0.4105, 0.1177]], "relaxed_in": "r²SCAN", "starting_structure": "a guess, made by putting other elements into another crystal's structure, and relaxing or resizing it with learned potentials", "slab": {"atoms": 66, "thickness_A": 28.2, "surface_cell": {"a": 5.59, "b": 5.59, "gamma": 95.7}}}, "ground_state": {"method": "r²SCAN", "program": "dft", "energy_above_hull_meV_per_atom": 9, "magnetic_order": "none"}, "notes_on_the_results": {"notes": ["Relaxing moves Mg atoms by up to 1.1 Å, so the values are of a face that has rearranged, and may no longer end as it was cut.", "The remaining notes are on the crystal's structure and ground state.", "The crystal lies 9 meV per atom above another structure of this formula, a measured one (COD 9009746) in space group P2_1/c."]}, "run_times": {"this_property": ["The learned potential PET-OMat, first guess at the structure, which DFT may not use (22 atoms): 11 s on 4 vCPUs (AMD EPYC).", "The learned potential PET-OMat, screening and relaxations of candidate slabs, 4 runs: from 2.0 min (at most 128 atoms, 1 face) to 12 min (at most 128 atoms, 13 faces) on 16 vCPUs (AMD EPYC), summing to 27 min.", "r²SCAN relaxation in a fixed cell, 6 runs (cell with vacuum): from 13 s (44 atoms, 6 k-points, 5 steps) to 2.3 min (132 atoms, 6 k-points, 6 steps) on 16 vCPUs (AMD EPYC), summing to 4.6 min.", "r²SCAN single point, 8 runs (cell with vacuum): from 9 s (88 atoms, 2 k-points) to 44 s (132 atoms, 6 k-points) on 16 vCPUs (AMD EPYC), summing to 2.7 min.", "r²SCAN single point, 3 runs (22 atoms): from 7 s to 10 s (both of those: 48 k-points) on 4 vCPUs (AMD EPYC), summing to 26 s.", "r²SCAN single point with band energies, 3 runs (cell with vacuum): from 44 s (66 atoms, 8 k-points, bands at 22 k-points) to 2.1 min (132 atoms, 6 k-points, bands at 17 k-points) on 16 vCPUs (AMD EPYC), summing to 3.7 min.", "r²SCAN single point with band energies (22 atoms, 30 k-points, bands at 1 k-point): 6 s on 4 vCPUs (AMD EPYC).", "HSE06 single point with band energies (22 atoms, 30 k-points, bands at 2 k-points): 17 s on 16 vCPUs (AMD EPYC).", "HSE06 single point, 2 runs (cell with vacuum): 45 s (44 atoms, 9 k-points) and 82 s (88 atoms, 2 k-points) on 16 vCPUs (AMD EPYC).", "Together these used 11 vCPU-hours.", "These runs were for 3 cuts of its faces together."]}}